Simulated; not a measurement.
{"formula": "C8H10FeN4O6S2", "space_group": "P-1", "property": "refractive index and optical absorption", "method": {"name": "r²SCAN+rVV10 by independent particles, moved to HSE06's gap, without excitons, local fields, phonons or spin–orbit coupling", "program": "dft", "known_error": "We have no test on magnets, and in our tests on 54 other crystals with direct gaps over 1.2 eV, it missed the refractive index measured below the gap by 3% on average."}, "notes": ["The onsets share the error of HSE06's gap. In our tests on 44 magnetic insulators of 3d metals, HSE06 missed the measured gap, mostly an edge of absorption, by 0.7 eV on average, and was usually too wide.", "Coordinates of k are in the reciprocal axes of the conventional cell.", "The remaining notes are on the crystal's structure and ground state.", "Without a U, the gap in r²SCAN+rVV10 of a compound with moments on an open d shell can be several times too narrow.", "r²SCAN+rVV10 can choose the wrong magnetic order, or give one to a crystal that really has none."], "caution": "Some of these results are doubtful; see the notes after them.", "values": {"refractive_index_at_long_wavelengths": 1.8, "electronic_permittivity": 3.25, "refractive_index_at_589_nm": 1.84, "refractive_index_at_589_nm_by_polarisation": {"at 60° from b": 1.55, "at 28° from a": 1.94, "at 35° from c": 1.99}, "birefringence_at_long_wavelengths": 0.4, "birefringence_at_589_nm": 0.438, "abbe_number": 30, "onset_of_direct_absorption_at_1_per_μm_eV": 3.93, "onset_above_band_gap_eV": 0.6, "onset_of_direct_absorption_at_10_per_μm_eV": 5.2, "direct_absorption_at_589_nm_per_μm": 0, "efficiency_of_an_ideal_solar_cell_0.5_μm_thick_by_direct_absorption_percent": 0.3}, "structure": {"cell": {"a": 6.852, "b": 6.97, "c": 7.223, "alpha": 90.99, "beta": 103.71, "gamma": 114.4}, "sites": [["Fe", "1a", 0, 0, 0], ["C", "2i", 0.1065, 0.7983, 0.651], ["C", "2i", 0.1811, 0.6512, 0.7272], ["C", "2i", 0.2654, 0.8007, 0.3845], ["C", "2i", 0.3113, 0.5915, 0.6394], ["O", "2i", 0.0015, 0.1223, 0.2788], ["O", "2i", 0.2414, 0.291, 0.9895], ["O", "2i", 0.4011, 0.4692, 0.7033], ["N", "2i", 0.1507, 0.864, 0.4793], ["N", "2i", 0.3488, 0.6699, 0.4702], ["H", "2i", 0.0914, 0.9684, 0.4143], ["H", "2i", 0.1491, 0.5932, 0.8594], ["H", "2i", 0.2988, 0.3416, 0.8771], ["H", "2i", 0.3606, 0.3705, 0.105], ["H", "2i", 0.442, 0.6208, 0.4046], ["S", "2i", 0.3055, 0.8812, 0.1722]], "relaxed_in": "r²SCAN+rVV10", "starting_structure": "a measured one from the Crystallography Open Database"}, "ground_state": {"method": "r²SCAN+rVV10", "program": "dft", "energy_above_hull_meV_per_atom": 129, "magnetic_order": "ferromagnetic", "kind_of_order_is_decided_in_this_method": false}, "notes_on_the_results": {"notes": ["Every transition is moved up by 2.11 eV, which makes the least direct gap 3.34 eV, as in HSE06. That is also its band gap, to within 0.02 eV.", "The transition across r²SCAN+rVV10's least direct gap, at a point near k = (−0.24, 0.08, 0.15), is forbidden or nearly so: its Kane energy 2|p|²/m is under 0.01 eV. The first transition at that point whose mean Kane energy is 1 eV or more lies 2.82 eV higher.", "Direct absorption that is under 1 per μm, but can still matter in a thick piece, begins at the least direct gap of 3.34 eV.", "Some polarisation reaches 1 per μm at 3.89 eV, but from 4.43 to 4.76 eV none does, and only at 5.21 eV do they all. The first polarisation lies at 43° from c and the last at 56° from a, 77° apart. In between, the strongest absorption falls back to 0.32 per μm, at 4.73 eV.", "Up to 10 eV, the mean ε₂, smoothed, has peaks of 0.14 at 4.1 eV, 3.9 at 6.5 eV and 2.7 at 7.8 eV.", "The shift exceeds the gap that it corrects, so the strength of the absorption near the edge is uncertain. Where that absorption is strong, the index is uncertain too, even at long wavelengths. In a magnet one shift for all transitions is crude, and those within an ion's own shell, which colour many such crystals, are missing. Local fields would lower the index and the absorption most for light polarised perpendicular to its chains.", "A weaker band lies below the main absorption, and the onset at 1 per μm may be either's.", "The remaining notes are on the crystal's structure and ground state.", "The magnetic order is undecided, since the lowest states are too close to rank with confidence."]}, "run_times": {"this_property": ["HSE06 single point with band energies (31 atoms, 3×3×3 k-mesh, bands at 9 k-points, spin-polarised): 91 s on 16 vCPUs (AMD EPYC).", "r²SCAN+rVV10 single point with independent-particle optics, 2 runs (31 atoms, 144 k-points, spin-polarised): 73 s (1 k-point for the optics, 43 empty bands) and 11 min (80 empty bands) on 16 vCPUs (AMD EPYC).", "Together these used 3.7 vCPU-hours."]}}